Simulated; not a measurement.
{"formula": "CaAlSiO4(OH)", "space_group": "P2_12_12_1", "property": "piezoelectric response", "method": {"name": "r²SCAN, from the Berry phases and stresses of strained cells, the Born charges and the vibrations at Γ, at 0 K", "program": "dft", "known_error": "In our tests of r²SCAN on three crystals like wurtzite, d₃₃ was 2 to 20% from the measured one, and a soft crystal's coefficients, or those whose electrons' and atoms' parts largely cancel, can be much further off."}, "notes": ["The H nuclei's zero-point motion is left out, and can change the response greatly where a hydrogen bond is short or a group of atoms turns easily.", "The coefficients are the independent ones of one domain, in Voigt's notation, with x along a and y in the plane of a and b. e is for a held strain, and d for a free crystal. Both change sign in the inverted crystal.", "The remaining notes are on the crystal's structure and ground state.", "The gap in r²SCAN is typically 20 to 30% too narrow, by our tests."], "values": {"largest_longitudinal_e_C_per_m2": 0.11, "largest_longitudinal_d_pC_per_N": 0.7, "largest_shear_d_pC_per_N": 2.6, "size_of_hydrostatic_d_pC_per_N": 0.0, "largest_longitudinal_g_mV_m_per_N": 8.4, "largest_thickness_coupling_k2_percent": 0.1, "largest_shear_thickness_coupling_k2_percent": 0.3, "largest_clamped_film_e31f_C_per_m2": 0.23, "largest_harvesting_figure_GPa": 0.64, "e_C_per_m2": {"e14": 0.22, "e25": 0.0, "e36": 0.06}, "d_pC_per_N": {"d14": 2.6, "d25": 0.0, "d36": 0.7}, "elastic_constants_GPa": {"C11": 280, "C12": 59.9, "C13": 89.4, "C22": 248, "C23": 84.9, "C33": 346, "C44": 83.3, "C55": 95.7, "C66": 78.1}}, "structure": {"cell": {"a": 5.68, "b": 7.048, "c": 8.529}, "sites": [["Ca", "4a", 0.0297, 0.1376, 0.3361], ["Al", "4a", 0.243, 0.2612, 0.9951], ["H", "4a", 0.0189, 0.9777, 0.0081], ["Si", "4a", 0.0124, 0.6192, 0.8099], ["O", "4a", 0.0046, 0.1039, 0.0652], ["O", "4a", 0.0101, 0.9286, 0.5715], ["O", "4a", 0.0726, 0.7878, 0.9316], ["O", "4a", 0.2322, 0.1475, 0.79], ["O", "4a", 0.2417, 0.6122, 0.6924]], "relaxed_in": "r²SCAN", "starting_structure": "a measured one from the Crystallography Open Database"}, "ground_state": {"method": "r²SCAN", "program": "dft", "energy_above_hull_meV_per_atom": 0, "magnetic_order": "none"}, "notes_on_the_results": {"notes": ["The longitudinal e is largest in size along (x, y, z) = (0.58, 0.58, 0.58), at +0.11 C/m². Of that, −0.05 comes from the electrons with the atoms held, and +0.16 from the atoms' shifts, to which the vibration at 234 cm⁻¹ (54% Al, 28% O and 12% Ca, by kinetic energy) gives +0.09.", "A plate's most nearly longitudinal thickness vibration has a coupling k² of up to 0.1%, with the plate's normal along (x, y, z) = (0.57, 0.62, 0.53). Along it, the static permittivity with the cell held is 8.8, and the stiffness against stretching is 258 GPa. A shear thickness vibration's k² is up to 0.3%, with the normal along (x, y, z) = (0.70, 0.00, 0.71). Its motion is along (x, y, z) = (0.00, 1.00, 0.00), with an e of 0.14 C/m² in size and a stiffness at zero field of 80.7 GPa. The static permittivity along that normal is 8.5.", "In a film that its substrate holds in the plane, the transverse coefficient e₃₁,f, which is the charge on its faces for a stretch in the plane, is up to 0.23 C/m² in size, with the film's normal along (x, y, z) = (0.92, 0.31, 0.26). With that normal, e₃₁,f is −0.23 C/m² for a stretch along (x, y, z) = (0.04, −0.71, 0.71), against +0.14 for one across that. Of the −0.23, +0.04 comes from the electrons with the atoms held, and −0.27 from the atoms' shifts, to which the vibration at 234 cm⁻¹ (54% Al, 28% O and 12% Ca, by kinetic energy) gives −0.23. The harvesting figure e₃₁,f²/ε is up to 0.64 GPa, with the normal along (x, y, z) = (0.91, 0.31, 0.27), where the film's relative permittivity is 9.0.", "In size, the largest longitudinal d is 0.7 pC/N, along (x, y, z) = (0.58, 0.58, 0.58). The largest voltage coefficient g of a plate with electrodes on its faces, which is d over the free crystal's permittivity, both along its normal, is 8.4 mV m/N, along (x, y, z) = (0.57, 0.57, 0.59). The largest shear coefficient of any cut is 2.6 pC/N in size, with the field along a, and the shear in the plane normal to the field. The crystal isn't polar, so an equal pressure on all sides gives no polarisation."]}, "run_times": {"this_property": ["r²SCAN DFPT Γ-point phonons, permittivity and Born charges with their ground state (36 atoms, 24 k-points, further k-points of its own for the field's response): 73 s on 16 vCPUs (AMD EPYC).", "r²SCAN single point with Berry-phase polarisation (36 atoms, 60 k-points): 56 s on 4 vCPUs (Intel Xeon).", "r²SCAN single point with Berry-phase polarisation, 6 runs (36 atoms, 60 k-points): 9 to 16 s each on 16 vCPUs, summing to 73 s.", "Together these used 43 vCPU-minutes."]}}